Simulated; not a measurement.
{"series": "the passivants of one O vacancy (at O140, a vacancy of O) in a stack of Al₂O₃ on As-terminated In₀.₅Ga₀.₅As(001), by the passivant", "what_changes": "the passivant", "about": "These values are gathered from the members' own records, and the series may have further members that aren't given here. A pair of members is compared in the methods that have both. The methods disagree on it if two put it in opposite orders, each by more than any stated margin, and it's otherwise too close to tell if one is within that margin. Signs are counted likewise. A percentage is null where the mean size is within the margin. Agreement between methods doesn't show that they're right.", "quantities": [{"quantity": "the binding energy against the free atoms or radicals, in eV, with the Fermi level at mid-gap in In₀.₅Ga₀.₅As", "methods_and_checks": ["Plane-wave PAW DFT, with waves that fade out about a cutoff of 510 eV and end at 561, the one k-point (¼, ¼, ¼) and 0.01 eV of Gaussian smearing. The meta-GGA r²SCAN and the screened hybrid HSE06 each relaxed all the atoms, at a fixed lattice. The learned potential PET-MAD proposed the forms. Each defect is in its lowest held charge, and a group such as OH is whole unless a note says otherwise. A layer's band edges are calculated apart, in the same functional on a k-mesh, and lined up by the potential at its inner atoms. They are the bulk material's, and lack a thin layer's confinement, though a monolayer's are those of the lone sheet. A crystal's have r²SCAN's shift from spin–orbit coupling, which nothing else has, and a glass's lie in the tails of its bands. Against 10 measured activation energies of H₂'s reaction with dangling bonds and of the H's loss, with zero-point terms, HSE06 was 0.35 eV off on average (16% of their size). That missed our marks, but beat predicting no change between like cases. The others' mean misses were: HISS 0.36 eV (17%), r²SCAN 0.39 eV (18%). At the Si and Ge of a channel, its barriers counted from H₂ in the gas were on average 0.33 eV too low (21%), and its energies to free an H atom 0.48 eV too high (18%). Some of the measured barriers count from H₂ dissolved in the oxide, which could move that first error by 0.1 eV (6%) either way. Those are all in Si, SiGe, SiC or SiO₂, and no other material's, passivant's or step's energy was checked. r²SCAN's anharmonic X–H stretches were on average 2.6% from 12 measured ones, some of them on free surfaces. That failed our check, as it did no better between like cases than predicting no change. Against 10 measured levels of dangling bonds at Si and SiC under SiO₂, HSE06 was 0.58 eV off on average (28% of the gap). That failed our check, as it did no better between like cases than predicting no change. On Si its +1/0 levels were on average 0.31 eV too low (28%), and its 0/−1 levels 0.13 eV too high (12%). On SiC those of a C adatom over a second-layer C, which may not be the measured centre, were 2.01 eV too high (62%). Against 46 measured levels of main-group defects in bulk crystals, placed in the middle of such stacks' channels, HSE06 gave a value for 43, and was 0.13 eV off on average (7% of the gap). That missed our marks, but beat predicting no change between like cases. Against 24 measured levels of transition metals placed likewise, HSE06 was 0.18 eV off on average (13% of the gap). That passed our check. Against 9 measured levels in insulators, which are less surely assigned, HSE06 gave a value for 7, and was 0.54 eV off on average (8% of the insulator's calculated gap), mostly too low. That missed our marks, but beat predicting no change between like cases. Against 36 measured valence offsets at insulators, HSE06 was 0.73 eV off on average (36% of their size), mostly too low. That missed our marks, but beat predicting no change between like cases. HSE06's isotropic hyperfine couplings were a median of 22% from 9 measured ones. That missed our marks, but beat predicting no change between like cases. For Al₂O₃ on As-terminated In₀.₅Ga₀.₅As(001), the HSE06 barrier for holes from In₀.₅Ga₀.₅As into amorphous Al₂O₃, as a mean over its interfaces, is 1.17 eV (44%) over one laboratory's measurement. For Al₂O₃ on As-terminated In₀.₅Ga₀.₅As(001), the HSE06 barrier for electrons from the valence edge of In₀.₅Ga₀.₅As into amorphous Al₂O₃, as a mean over its interfaces, is 1.76 eV (52%) under the median of 2 laboratories' measurements. On Al₂O₃ on As-terminated In₀.₅Ga₀.₅As(001): Its faces' As was allowed to bond to the film's metal but not to O, which sets a large dipole. Seven As atoms there are threefold. In HSE06 the film's bands, and probably its defects' levels with them, lie 1.7 eV lower against the channel than on a cation-terminated (001) face, and the barrier for electrons is 1.1 eV in place of 2.8. Measured barriers are nearer the latter."], "members": [{"member": "F", "note": "At mid-gap HSE06 has the charge +2 when bare, and +1 with the passivant.", "HSE06": 6.0, "HISS": 6.25, "r²SCAN": 6.38}, {"member": "H", "note": "At mid-gap HSE06 has the charge +2 when bare, and +1 with the passivant. In HSE06's charge +3 the passivant has left the vacancy's neighbours, and bonds only to O224. The vacancy has itself moved or spread, so that charge's energies and levels include a rearrangement, which the bare defect's may lack. With the passivant: In HSE06 these atoms have left their sites in the clean stack, by up to 2.1 Å: in charge +3, O224. The energies and levels of such a charge include that rearrangement. With the passivant: In charge +3 the atoms ended in different forms in HSE06 and r²SCAN, so part of their difference is one of structure. With the passivant: In HSE06's charge +3 the stack has rebonded well beyond the defect, and an atom over 5 Å away has moved by over 1 Å. Its energy and levels include that rearrangement.", "HSE06": 2.85, "HISS": 2.95, "r²SCAN": 3.04}], "agreement": {"margin": 0.05, "all methods": {"on_each_member's_sign": {"agree": 2, "disagree": 0}, "on_each_pair's_order": {"agree": 1, "disagree": 0}}, "HISS against HSE06": {"on_each_member's_sign": {"agree": 2, "disagree": 0}, "on_each_pair's_order": {"agree": 1, "disagree": 0}, "mean_difference": 0.175, "mean_absolute_difference_as_percent_of_the_mean_size": 4.0, "mean_absolute_difference_in_changes_between_members_as_percent_of_their_mean_size": 4.8}, "r²SCAN against HSE06": {"on_each_member's_sign": {"agree": 2, "disagree": 0}, "on_each_pair's_order": {"agree": 1, "disagree": 0}, "mean_difference": 0.285, "mean_absolute_difference_as_percent_of_the_mean_size": 6.4, "mean_absolute_difference_in_changes_between_members_as_percent_of_their_mean_size": 6.0}}}, {"quantity": "the energy that passivation takes up, in eV, with atoms exchanged with their elements and the Fermi level at mid-gap in In₀.₅Ga₀.₅As", "methods_and_checks": ["Plane-wave PAW DFT, with waves that fade out about a cutoff of 510 eV and end at 561, the one k-point (¼, ¼, ¼) and 0.01 eV of Gaussian smearing. The meta-GGA r²SCAN and the screened hybrid HSE06 each relaxed all the atoms, at a fixed lattice. The learned potential PET-MAD proposed the forms. Each defect is in its lowest held charge, and a group such as OH is whole unless a note says otherwise. A layer's band edges are calculated apart, in the same functional on a k-mesh, and lined up by the potential at its inner atoms. They are the bulk material's, and lack a thin layer's confinement, though a monolayer's are those of the lone sheet. A crystal's have r²SCAN's shift from spin–orbit coupling, which nothing else has, and a glass's lie in the tails of its bands. Against 10 measured activation energies of H₂'s reaction with dangling bonds and of the H's loss, with zero-point terms, HSE06 was 0.35 eV off on average (16% of their size). That missed our marks, but beat predicting no change between like cases. The others' mean misses were: HISS 0.36 eV (17%), r²SCAN 0.39 eV (18%). At the Si and Ge of a channel, its barriers counted from H₂ in the gas were on average 0.33 eV too low (21%), and its energies to free an H atom 0.48 eV too high (18%). Some of the measured barriers count from H₂ dissolved in the oxide, which could move that first error by 0.1 eV (6%) either way. Those are all in Si, SiGe, SiC or SiO₂, and no other material's, passivant's or step's energy was checked. r²SCAN's anharmonic X–H stretches were on average 2.6% from 12 measured ones, some of them on free surfaces. That failed our check, as it did no better between like cases than predicting no change. Against 10 measured levels of dangling bonds at Si and SiC under SiO₂, HSE06 was 0.58 eV off on average (28% of the gap). That failed our check, as it did no better between like cases than predicting no change. On Si its +1/0 levels were on average 0.31 eV too low (28%), and its 0/−1 levels 0.13 eV too high (12%). On SiC those of a C adatom over a second-layer C, which may not be the measured centre, were 2.01 eV too high (62%). Against 46 measured levels of main-group defects in bulk crystals, placed in the middle of such stacks' channels, HSE06 gave a value for 43, and was 0.13 eV off on average (7% of the gap). That missed our marks, but beat predicting no change between like cases. Against 24 measured levels of transition metals placed likewise, HSE06 was 0.18 eV off on average (13% of the gap). That passed our check. Against 9 measured levels in insulators, which are less surely assigned, HSE06 gave a value for 7, and was 0.54 eV off on average (8% of the insulator's calculated gap), mostly too low. That missed our marks, but beat predicting no change between like cases. Against 36 measured valence offsets at insulators, HSE06 was 0.73 eV off on average (36% of their size), mostly too low. That missed our marks, but beat predicting no change between like cases. HSE06's isotropic hyperfine couplings were a median of 22% from 9 measured ones. That missed our marks, but beat predicting no change between like cases. For Al₂O₃ on As-terminated In₀.₅Ga₀.₅As(001), the HSE06 barrier for holes from In₀.₅Ga₀.₅As into amorphous Al₂O₃, as a mean over its interfaces, is 1.17 eV (44%) over one laboratory's measurement. For Al₂O₃ on As-terminated In₀.₅Ga₀.₅As(001), the HSE06 barrier for electrons from the valence edge of In₀.₅Ga₀.₅As into amorphous Al₂O₃, as a mean over its interfaces, is 1.76 eV (52%) under the median of 2 laboratories' measurements. On Al₂O₃ on As-terminated In₀.₅Ga₀.₅As(001): Its faces' As was allowed to bond to the film's metal but not to O, which sets a large dipole. Seven As atoms there are threefold. In HSE06 the film's bands, and probably its defects' levels with them, lie 1.7 eV lower against the channel than on a cation-terminated (001) face, and the barrier for electrons is 1.1 eV in place of 2.8. Measured barriers are nearer the latter."], "members": [{"member": "F", "note": "At mid-gap HSE06 has the charge +2 when bare, and +1 with the passivant.", "HSE06": -5.23, "HISS": -5.6, "r²SCAN": -5.53}, {"member": "H", "note": "At mid-gap HSE06 has the charge +2 when bare, and +1 with the passivant. In HSE06's charge +3 the passivant has left the vacancy's neighbours, and bonds only to O224. The vacancy has itself moved or spread, so that charge's energies and levels include a rearrangement, which the bare defect's may lack. With the passivant: In HSE06 these atoms have left their sites in the clean stack, by up to 2.1 Å: in charge +3, O224. The energies and levels of such a charge include that rearrangement. With the passivant: In charge +3 the atoms ended in different forms in HSE06 and r²SCAN, so part of their difference is one of structure. With the passivant: In HSE06's charge +3 the stack has rebonded well beyond the defect, and an atom over 5 Å away has moved by over 1 Å. Its energy and levels include that rearrangement.", "HSE06": -0.59, "HISS": -0.69, "r²SCAN": -0.71}], "agreement": {"margin": 0.05, "all methods": {"on_each_member's_sign": {"agree": 2, "disagree": 0}, "on_each_pair's_order": {"agree": 1, "disagree": 0}}, "HISS against HSE06": {"on_each_member's_sign": {"agree": 2, "disagree": 0}, "on_each_pair's_order": {"agree": 1, "disagree": 0}, "mean_difference": -0.235, "mean_absolute_difference_as_percent_of_the_mean_size": 8.1, "mean_absolute_difference_in_changes_between_members_as_percent_of_their_mean_size": 5.8}, "r²SCAN against HSE06": {"on_each_member's_sign": {"agree": 2, "disagree": 0}, "on_each_pair's_order": {"agree": 1, "disagree": 0}, "mean_difference": -0.21, "mean_absolute_difference_as_percent_of_the_mean_size": 7.2, "mean_absolute_difference_in_changes_between_members_as_percent_of_their_mean_size": 3.9}}}]}